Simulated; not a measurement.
{"formula": "CsLi2Cl3", "space_group": "Pbcn", "property": "electronic permittivity and Born charges", "method": {"name": "HSE06 perturbation theory, with the ions held, on the structure from r²SCAN+rVV10", "program": "dft", "known_error": "In our tests of HSE06 on 19 crystals without moments, the electronic permittivity was typically 2% from the measured one, and at worst 35% too low."}, "notes": ["The indices and the reflectance, at normal incidence, hold well below the gap and above the vibrations, and the polarisability is by Clausius and Mossotti's relation. A single permittivity is a mean over directions, and the single index and the reflectance follow from the mean electronic permittivity. The principal indices are listed lowest first, and the birefringence is their spread.", "Tensors have x along a and y in the plane of a and b, and a Born tensor is that of the atom at its site's listed position, with a row for each direction of the field. An element's sites are numbered in the structure's order.", "The structure's stability wasn't tested in HSE06.", "The remaining notes are on the crystal's structure and ground state.", "The gap of a halide in r²SCAN+rVV10 is typically 25 to 35% too narrow, by our tests."], "caution": "Some of these results are doubtful; see the notes after them.", "structure": {"cell": {"a": 12.282, "b": 7.302, "c": 6.75}, "sites": [["Cs", "4c", 0, 0.1893, 0.25], ["Li", "8d", 0.1864, 0.3526, 0.7378], ["Cl", "4c", 0, 0.6786, 0.25], ["Cl", "8d", 0.2436, 0.0992, 0.5557]], "relaxed_in": "r²SCAN+rVV10", "starting_structure": "a calculated one from the Materials Project"}, "values": {"electronic_permittivity": 2.49, "refractive_index": 1.58, "principal_refractive_indices": [1.576, 1.579, 1.582], "birefringence": 0.006, "reflectance_below_the_gap": 0.05, "electronic_polarisability_Å3_per_formula_unit": 12.0, "electronic_permittivity_tensor": [[2.49, 0, 0], [0, 2.48, 0], [0, 0, 2.5]], "born_charges_e": [{"site": "Cs", "mean": 1.31, "tensor": [[1.31, 0, 0], [0, 1.3, 0], [0, 0, 1.34]]}, {"site": "Li", "mean": 1.01, "tensor": [[1.03, 0.05, -0.02], [0.05, 0.99, 0.03], [-0.01, 0.03, 1.02]]}, {"site": "Cl1", "mean": -1.14, "tensor": [[-1.31, 0, 0.02], [0, -1.06, 0], [0.02, 0, -1.06]]}, {"site": "Cl2", "mean": -1.1, "tensor": [[-1.03, 0.07, 0.01], [0.07, -1.11, 0.04], [0.01, 0.04, -1.16]]}]}, "ground_state": {"method": "r²SCAN+rVV10", "program": "dft", "energy_above_hull_meV_per_atom": 1, "magnetic_order": "none"}, "notes_on_the_results": {"notes": ["Those differ slightly, which adds to the error of any difference between the runs, and can by itself fail a check.", "The field's k-mesh was a little too coarse. So HSE06's response is corrected by two thirds of the change that r²SCAN shows from that mesh to a converged one, since HSE06's electronic permittivity changed by about that share in our tests. Uncorrected, the mean electronic permittivity is 2.48."]}, "run_times": {"this_property": ["HSE06 single point (24 atoms, 4 k-points): 17 s on 16 vCPUs (Intel Xeon).", "HSE06 DFPT permittivity and Born charges with their ground state (24 atoms, 4 k-points): 6.8 min on 16 vCPUs (AMD EPYC).", "r²SCAN DFPT permittivity and Born charges with their ground state (24 atoms, 4 k-points): 39 s on 16 vCPUs (Intel Xeon).", "r²SCAN DFPT permittivity and Born charges with their ground state (24 atoms, 18 k-points, further k-points of its own for the field's response): 12 s on 16 vCPUs (AMD EPYC).", "Together these used 2.1 vCPU-hours."]}}